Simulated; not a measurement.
{"material": "Fm-3m HfO₂(110), distorted by relaxation, on Fm-3m Al(110)", "what": "A dielectric film's permittivity, and the inverse capacitance of its ideal interface, calculated in r²SCAN+rVV10", "check_against_measurements": "The interface capacitance from this method failed its check against measurements, so it is only an ideal, abrupt interface's and shouldn't be taken for a real device's. On six measured capacitors it did worse than guessing, being about 60 m²/F too low for two of amorphous Al₂O₃, for which sapphire stood in, and from 7 too low to 9 too high for the others. The permittivities were far better than guessing, but also missed the bars that were set beforehand: the static one through a few crystals with soft modes, and the electronic one narrowly.", "cell": {"method": "Both lattices are from r²SCAN+rVV10 in VASP, and the electrode is strained to fit the film. This is the pair's smallest fit, whose faces needn't be those that would grow. The learned potential PET-MAD, with D3's dispersion, relaxed 32 placings and chose the endings and how the two lie. r²SCAN+rVV10 in our DFT code then relaxed the stack to 0.01 eV/Å, within any symmetry that it nearly had, and with the electrode's last 3 Å held where that potential left it. The DFT runs have no spin. It wasn't searched for unstable modes, and nothing tests whether the two would react.", "film": {"bulk_lattice_lengths_A": [5.038, 5.038, 5.038], "atoms": 72, "thickness_between_outer_atoms_A": 21.5, "plane_at_the_interface_before_relaxing": "2 Hf and 4 O"}, "electrode": {"bulk_lattice_lengths_A": [3.978, 3.978, 3.978], "atoms": 21, "thickness_between_outer_atoms_A": 8.4, "plane_at_the_interface_before_relaxing": "3 Al", "strain_in_the_plane": "+3.4% and +3.4%"}, "shortest_distance_across": "1.80 Å, from the electrode's Al to the film's O"}, "warnings": ["Some of these results are doubtful; see the notes after them."], "definitions": "The permittivity is along the film's normal. For a film of thickness t, 1/C per area is t/(ε ε₀) plus this one interface's inverse capacitance, and a capacitor's other interface adds its own. t counts from where the film would begin if all its atoms had the density of its middle, and each Å by which that plane is moved into the film adds 11.29/ε m²/F. A negative value only means that the film acts thinner than t. The added oxide thickness is the same quantity in Å of SiO₂. The electrode's imperfect screening is included. A small part of that, the Fermi level's rise within its bands, was worked out from its levels outside the program. Here t counts from 1.22 Å above the electrode's highest atom. Our DFT code's own output counts t from the input's dielectric_boundary, midway between the two sides, and lacks that small part, so it prints another value.", "with_relaxed_ions": {"method": "r²SCAN+rVV10, on 5×4 k-points with 0.15 eV of Gaussian smearing. A charged sheet over the film draws in 3×10¹² electrons per cm², and the values come from a straight line through the potential's change in the film. The ions relax in its field, at 0 K, with the film free along its normal and in shear but clamped in its plane. Constant forces cancel those that the first relaxation left.", "program": "Our DFT code (PAW, 500 eV)", "known_error": "The permittivity was a median of 4% from measurements at room temperature, on 39 crystals, but four of the five measured above 30 came out 18 to 110% too high. The inverse capacitance failed its check, and in trials on about 40 stacks a thicker film, a tighter relaxation or an electrode's finer k-mesh moved it by up to 0.8 m²/F, but for one that then fell into another structure.", "warnings": ["Some of these results are doubtful; see the notes after them."], "why_null": "The film is too thin or uneven for one permittivity, which varies by 10% in its middle.", "errors_from_the_lines_bend_and_any_leak_alone": {"permittivity": 3.0, "inverse_capacitance_m2_per_F": 0.4}, "static_permittivity": null, "inverse_interface_capacitance_m2_per_F": 1.2, "added_oxide_thickness_A": 0.4, "notes_on_the_results": {"warnings": ["The gate stack's results may be inaccurate because the permittivity varies by 9.7% near the middle of the film. Use a thicker film of one material.", "So high a permittivity rests on a soft mode, and is very sensitive to the lattice and the temperature."]}}, "with_frozen_ions": {"method": "r²SCAN+rVV10, on 5×4 k-points with 0.15 eV of Gaussian smearing. A charged sheet over the film draws in 3×10¹² electrons per cm², and the values come from a straight line through the potential's change in the film. The ions are frozen.", "program": "Our DFT code (PAW, 500 eV)", "known_error": "The permittivity was 5% too high on average, against 36 measured crystals. This inverse capacitance wasn't compared with measurements. A k-mesh twice as fine moved it by up to 0.3 m²/F on ten electrodes. VASP repeated it within 0.5 on five of the six stacks that had a value in both codes.", "errors_from_the_lines_bend_and_any_leak_alone": {"permittivity": 0.02, "inverse_capacitance_m2_per_F": 0.1}, "electronic_permittivity": 4.65, "inverse_interface_capacitance_m2_per_F": 0.3, "added_oxide_thickness_A": 0.1}, "bulk_crystal": {"method": "The dielectric response of the film's bulk crystal in r²SCAN+rVV10, along the film's normal, at 0 K and in a fixed cell", "program": "our DFT code", "known_error": "Against measurements, the electronic value was 5% too high on average (41 crystals). The static one was a median of 5% off (43), but up to 60% too high where a mode is soft, and over three times too high in rutile.", "pressure_at_this_lattice_GPa": 1.4, "static_permittivity": 31.9, "electronic_permittivity": 4.93}, "structure": {"about": "As relaxed above. The first 72 atoms are the film's.", "cell_in_the_plane_A": [[0.0, 5.038], [-7.125, 0.0]], "symbols": "Hf O O Hf O O Hf O O Hf O O Hf O O Hf O O Hf O O Hf O O Hf O O Hf O O Hf O O Hf O O Hf O O Hf O O Hf O O Hf O O Hf O O Hf O O Hf O O Hf O O Hf O O Hf O O Hf O O Hf O O Al Al Al Al Al Al Al Al Al Al Al Al Al Al Al Al Al Al Al Al Al", "positions_A": "-2.20 2.50 36.69; -4.03 3.48 36.81; -7.66 1.09 36.63; -7.69 5.24 34.87; -2.60 1.22 35.08; -2.05 3.74 35.07; -2.36 2.76 33.19; -7.51 4.11 33.01; -4.03 1.72 32.85; -4.09 0.19 31.56; -2.08 1.38 31.25; -2.50 3.92 31.50; -2.23 2.45 29.49; -3.90 3.56 29.23; -0.24 1.15 29.33; -3.99 -0.07 27.79; -2.36 1.14 27.93; -1.94 3.70 27.53; -2.17 2.78 25.71; -4.11 3.91 26.06; -3.75 1.49 25.57; -3.83 0.38 23.87; -1.85 1.65 23.74; -2.24 4.22 24.29; -2.04 2.69 21.97; -3.52 4.14 21.94; -4.00 1.66 22.30; -3.83 5.02 20.08; -2.20 1.32 20.44; -1.69 3.80 20.02; -1.87 2.47 18.49; -3.90 3.60 18.60; -3.39 1.06 18.17; -3.64 4.79 16.53; -1.92 0.94 16.01; -2.02 3.60 16.84; -6.00 2.41 36.71; -7.73 3.34 37.48; -4.53 1.06 37.14; -4.20 5.00 35.48; -5.72 1.33 34.86; -6.15 3.82 35.22; -5.87 2.71 33.20; -4.21 4.13 33.49; -7.78 1.68 33.49; -0.52 0.03 31.22; -6.11 1.38 31.56; -5.61 3.85 31.24; -5.79 2.54 29.61; -0.59 3.63 29.81; -4.25 1.10 29.73; -0.43 0.08 27.57; -5.57 1.21 27.46; -6.02 3.74 27.89; -5.67 2.60 25.97; -0.11 3.97 25.63; -0.59 1.42 26.01; -0.30 0.24 24.04; -5.92 1.70 24.13; -5.49 4.27 23.71; -5.61 2.89 22.25; -0.52 4.12 22.32; -0.05 1.62 21.82; -7.28 0.20 20.38; -5.40 1.28 19.85; -5.69 3.97 20.56; -5.33 2.19 18.01; -6.98 3.33 18.00; -0.52 0.91 18.45; -0.35 4.81 16.69; -5.56 0.54 16.83; -4.61 2.98 16.15; -2.09 1.02 6.00; -4.47 0.18 7.24; -4.47 2.70 8.70; -4.47 0.17 10.10; -4.46 2.72 11.49; -4.36 0.18 13.18; -4.55 2.68 14.37; -4.47 2.70 6.00; -6.84 1.86 7.24; -6.84 4.38 8.70; -6.84 1.84 10.07; -6.84 4.35 11.37; -6.78 1.79 12.86; -6.84 4.28 13.95; -6.84 4.38 6.00; -2.09 3.54 7.24; -2.09 1.02 8.70; -2.10 3.54 10.08; -2.12 0.98 11.46; -2.18 3.52 12.95; -1.99 1.12 14.22"}, "notes_on_the_results": {"warnings": ["In the film's middle, bonds have changed by 0.19 Å rms and the spacing by +4.3%. So it is no longer quite the named crystal."]}, "run_times": ["structure search with the learned potential PET-MAD and D3 (93 atoms): 216 s on 16 vCPUs (Intel Xeon).", "r²SCAN+rVV10 relaxation of the stack in our DFT code (93 atoms): 1,185 s on 16 vCPUs (AMD EPYC).", "r²SCAN+rVV10 gating of the stack with frozen ions in our DFT code (93 atoms): 504 s on 16 vCPUs (AMD EPYC).", "r²SCAN+rVV10 gating of the stack with relaxed ions in our DFT code (93 atoms): 1,799 s on 32 vCPUs (AMD EPYC).", "r²SCAN+rVV10 dielectric response of the bulk crystal in our DFT code (3 atoms): 16 s on 16 vCPUs (AMD EPYC)."]}